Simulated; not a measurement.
{"series": "Knocking O off bare wurtzite ZnO(10-10), from atom 120", "what_changes": "the kick's angle from the normal, at one azimuth", "about": "These values are gathered from the members' own records, and the series may have further members that aren't given here. A pair of members is compared in the methods that have both. The methods disagree on it if two put it in opposite orders, each by more than any stated margin, and it's otherwise too close to tell if one is within that margin. Signs are counted likewise. A percentage is null where the mean size is within the margin. Agreement between methods doesn't show that they're right.", "quantities": [{"quantity": "the least kick that takes it off, in eV", "methods_and_checks": ["Molecular dynamics in r²SCAN in VASP, on few k-points, with each threshold found to within 3%. Where surfaces are compared, each has one site, chosen for its few bonds to the host, and beside a foreign atom if any is. It needn't be the easiest site. A group's atoms all get the same velocity, and the threshold for a recoil of just one of them could be quite different. A sample was searched again in other functionals. Three thresholds in r²SCAN were checked against electron-beam damage. A threshold's largest part is the energy to free an atom, which was checked by 24 elements' cohesive energies, without zero-point or spin–orbit terms. In r²SCAN those are a mean of 0.36 eV (6%) off, and the differences between elements 0.51 eV (25%), of which 94% have the right sign. The three thresholds meet the marks that were set beforehand, and those differences miss theirs, of 20%. Neither check has a surface of this sort, so it's unchecked."], "members": [{"member": "0°", "r²SCAN": 6.89}, {"member": "25°", "note": "After a weaker kick it comes back while moving fast sideways, and might then bounce off.", "r²SCAN": 7.68}, {"member": "50°", "note": "After a weaker kick it comes back while moving fast sideways, and might then bounce off. Its own record lists doubts.", "r²SCAN": 9.41}]}, {"quantity": "the frozen removal energy, in eV", "methods_and_checks": ["In VASP, on few k-points. The energy to take the kicked atoms far away with every atom frozen, theirs and the slab's, as single points on the r²SCAN structure. The slab and the free atoms are each neutral, and each the lowest that a few starting spins led to. The other methods start from r²SCAN's electronic states, and only rVV10 has long-range dispersion. Nothing relaxes, so it's more than a desorption energy. It can't be measured."], "members": [{"member": "0°", "r²SCAN": 6.25, "r²SCAN+rVV10": 6.32, "PBEsol": 6.48, "RPBE": 5.47, "HSE06": 6.0}, {"member": "25°", "r²SCAN": 6.25, "r²SCAN+rVV10": 6.32, "PBEsol": 6.48, "RPBE": 5.47, "HSE06": 6.0}, {"member": "50°", "note": "Its own record lists doubts.", "r²SCAN": 6.25, "r²SCAN+rVV10": 6.32, "PBEsol": 6.48, "RPBE": 5.47, "HSE06": 6.0}], "agreement": {"margin": 0.1, "all methods": {"on_each_member's_sign": {"agree": 3, "disagree": 0}, "on_each_pair's_order": {"agree": 0, "disagree": 0, "too_close_to_tell": 3}}, "r²SCAN+rVV10 against r²SCAN": {"on_each_member's_sign": {"agree": 3, "disagree": 0}, "on_each_pair's_order": {"agree": 0, "disagree": 0, "too_close_to_tell": 3}, "mean_difference": 0.07, "mean_absolute_difference_as_percent_of_the_mean_size": 1.1, "mean_absolute_difference_in_changes_between_members_as_percent_of_their_mean_size": null}, "PBEsol against r²SCAN": {"on_each_member's_sign": {"agree": 3, "disagree": 0}, "on_each_pair's_order": {"agree": 0, "disagree": 0, "too_close_to_tell": 3}, "mean_difference": 0.23, "mean_absolute_difference_as_percent_of_the_mean_size": 3.7, "mean_absolute_difference_in_changes_between_members_as_percent_of_their_mean_size": null}, "RPBE against r²SCAN": {"on_each_member's_sign": {"agree": 3, "disagree": 0}, "on_each_pair's_order": {"agree": 0, "disagree": 0, "too_close_to_tell": 3}, "mean_difference": -0.78, "mean_absolute_difference_as_percent_of_the_mean_size": 12.5, "mean_absolute_difference_in_changes_between_members_as_percent_of_their_mean_size": null}, "HSE06 against r²SCAN": {"on_each_member's_sign": {"agree": 3, "disagree": 0}, "on_each_pair's_order": {"agree": 0, "disagree": 0, "too_close_to_tell": 3}, "mean_difference": -0.25, "mean_absolute_difference_as_percent_of_the_mean_size": 4.0, "mean_absolute_difference_in_changes_between_members_as_percent_of_their_mean_size": null}}}]}